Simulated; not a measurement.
{"material": "MoS₂ on ZrS₃", "family": "stacked monolayers of unlike semiconductors", "design": {"first": "ZrS3", "second": "MoS2"}, "what": "The band offsets of one monolayer on another. The barrier for an electron is the second sheet's conduction edge less the first's, and for a hole the first's valence edge less the second's. Where a sheet's two faces are of different elements, the one named last faces the other sheet. A polar sheet's free structure may be given either way up. No sheet's stability was tested. Structures are Cartesian, in Å.", "method": "Each free sheet is relaxed in r²SCAN+rVV10 within its structure type, after a rough relaxation in PBEsol. Its band edges against the vacuum are HSE06's, with r²SCAN's shift by spin–orbit coupling. A slightly strained common cell, relaxed in r²SCAN+rVV10, adds the dipole that joining makes. It stands for a twisted or incommensurate stack, on which the spacing and binding depend. The sheets' mixing of states and screening of each other are left out, as are excitons, and an alloy is one ordered cell. All is in VASP, without spin polarisation.", "check_against_measurements": {"summary": "No barrier for electrons was scored against a measurement in this family. Five between dichalcogenides of Mo, W or Pt were missed by 0.07 eV on average (Baranowski 2017, Li 2021, Catanzaro 2023, Zhao 2024, Zhang 2025). The one that was found for another sheet, from MoS₂ into BN, is converted from two measurements for holes that disagree (Xing 2020, Huberich 2026), and the calculation is 1.3 eV under their mean. The barrier for holes failed its check, mostly through doubtful measurements that it missed by up to 2.8 eV, as from WSe₂ into SnS₂ (Zribi 2019). It was 0.4 to 0.5 eV too small into BN from three dichalcogenides (Ulstrup 2019, Sushko 2020, Magorrian 2022), and 0.4 too large from MoSe₂ into PbI₂ (Xiao 2020). From WS₂ into GaS it is 0.97 eV, against 0.58 for stoichiometric GaS and 0.92 for a sulphur-poor film (Lu 2021). The least change below is a guess from those misses. No binding energy was checked.", "properties": {"barrier for electrons": {"bar": "unchecked", "least_change_taken_as_resolved": "0.6 eV"}}, "failed": {"barrier for holes": "an error in a change of 1.12 eV, against a bar of 0.35 and 1.07 for predicting no change, mostly through three doubtful measurements among nine"}}, "caution": "Some of these results are doubtful; see the notes after them.", "first": {"name": "ZrS3", "formula": "ZrS3", "structure_type": "chains of trigonal prisms, like ZrSe₃", "edges_against_the_facing_vacuum_eV": {"r2SCAN": {"valence": -6.283, "conduction": -4.78}, "HSE06": {"valence": -6.617, "conduction": -4.6}, "HSE06_with_spin_orbit_shift": {"valence": -6.613, "conduction": -4.6}}, "edges_in_this_cell's_zone": ["0.24 Å⁻¹ from Γ", "Γ"], "gap_eV": 2.013, "least_direct_gap_eV": 2.033, "vacuum_rise_from_far_to_facing_side_eV": -0.0, "before_relaxing": {"symbols": ["Zr", "Zr", "S", "S", "S", "S", "S", "S"], "cell": [[3.676942, 0.0, 0.0], [0.0, 5.219255, 0.0], [0.0, 0.0, 19.914611]], "positions": [[2.757707, 0.743109, 11.330891], [0.919236, 3.323566, 8.58372], [0.919236, 4.903999, 12.865038], [0.919236, 0.728393, 9.471279], [2.757707, 3.338282, 10.443332], [0.919236, 1.761316, 12.914611], [2.757707, 2.305359, 7.0], [2.757707, 4.381931, 7.049573]]}, "relaxed": {"symbols": ["Zr", "Zr", "S", "S", "S", "S", "S", "S"], "cell": [[3.635424, 0.0, 0.0], [0.0, 5.155382, 0.0], [0.0, 0.0, 19.916545]], "positions": [[2.726569, 0.718008, 11.340712], [0.908857, 3.298899, 8.575833], [0.908857, 4.837023, 12.907882], [0.908857, 0.720564, 9.472277], [2.726569, 3.296344, 10.444268], [0.908857, 1.74495, 12.916545], [2.726569, 2.271957, 7.0], [2.726569, 4.335267, 7.008663]]}}, "second": {"name": "MoS2", "formula": "MoS2", "structure_type": "trigonal prisms, like MoS₂", "edges_against_the_facing_vacuum_eV": {"r2SCAN": {"valence": -6.111, "conduction": -4.344}, "HSE06": {"valence": -6.361, "conduction": -4.207}, "HSE06_with_spin_orbit_shift": {"valence": -6.286, "conduction": -4.212}}, "edges_in_this_cell's_zone": ["K", "K"], "gap_eV": 2.074, "least_direct_gap_eV": 2.074, "vacuum_rise_from_far_to_facing_side_eV": 0.0, "before_relaxing": {"symbols": ["S", "Mo", "S"], "cell": [[3.1571, 0.0, 0.0], [-1.57855, 2.734129, 0.0], [0.0, 0.0, 17.153204]], "positions": [[-0.0, 1.822753, 7.0], [0.0, 0.0, 8.576602], [-0.0, 1.822753, 10.153204]]}, "relaxed": {"symbols": ["S", "Mo", "S"], "cell": [[3.174149, 0.0, 0.0], [-1.587075, 2.748894, 0.0], [0.0, 0.0, 17.111484]], "positions": [[-0.0, 1.832596, 7.0], [-0.0, 0.0, 8.555742], [-0.0, 1.832596, 10.111484]]}}, "alignment": "type II, with electrons in ZrS₃ and holes in MoS₂, 1.64 eV apart", "barriers_from_first_into_second_eV": {"electron": 0.437, "hole": -0.377}, "stack": {"principal_strains": [[0.024, -0.0274], [0.0298, -0.0224]], "spacing_A": 3.342, "rigid_binding_meV_per_A2": 17.44, "rise_of_second_sheet_by_the_dipole_eV": 0.049, "before_relaxing": {"symbols": ["Zr", "Zr", "S", "S", "S", "S", "S", "S", "Zr", "Zr", "S", "S", "S", "S", "S", "S", "Zr", "Zr", "S", "S", "S", "S", "S", "S", "Zr", "Zr", "S", "S", "S", "S", "S", "S", "Zr", "Zr", "S", "S", "S", "S", "S", "S", "Zr", "Zr", "S", "S", "S", "S", "S", "S", "Zr", "Zr", "S", "S", "S", "S", "S", "S", "Zr", "Zr", "S", "S", "S", "S", "S", "S", "S", "Mo", "S", "S", "Mo", "S", "S", "Mo", "S", "S", "Mo", "S", "S", "Mo", "S", "S", "Mo", "S", "S", "Mo", "S", "S", "Mo", "S", "S", "Mo", "S", "S", "Mo", "S", "S", "Mo", "S", "S", "Mo", "S", "S", "Mo", "S", "S", "Mo", "S", "S", "Mo", "S", "S", "Mo", "S", "S", "Mo", "S"], "cell": [[11.19165, 0.0, 0.0], [4.83749, 13.343305, 0.0], [0.0, 0.0, 26.430029]], "positions": [[9.616732, 8.941225, 11.340712], [12.720086, 9.774146, 8.575833], [14.209208, 9.276519, 12.907882], [10.223893, 10.608311, 9.472277], [12.112926, 8.10706, 10.444268], [11.215644, 10.276893, 12.916545], [11.121175, 8.438478, 7.0], [13.118751, 7.770939, 7.008663], [3.416221, 7.273312, 11.340712], [6.519575, 8.106233, 8.575833], [8.008696, 7.608606, 12.907882], [4.023382, 8.940398, 9.472277], [5.912415, 6.439147, 10.444268], [5.015132, 8.60898, 12.916545], [4.920663, 6.770565, 7.0], [6.918239, 6.103026, 7.008663], [8.40736, 5.605399, 11.340712], [11.510714, 6.43832, 8.575833], [12.999835, 5.940693, 12.907882], [9.014521, 7.272485, 9.472277], [10.903554, 4.771234, 10.444268], [10.006271, 6.941067, 12.916545], [9.911802, 5.102652, 7.0], [11.909378, 4.435112, 7.008663], [2.206849, 3.937486, 11.340712], [5.310202, 4.770407, 8.575833], [6.799324, 4.27278, 12.907882], [2.814009, 5.604572, 9.472277], [4.703042, 3.103321, 10.444268], [3.80576, 5.273154, 12.916545], [3.711291, 3.434739, 7.0], [5.708867, 2.767199, 7.008663], [7.197987, 2.269573, 11.340712], [10.301341, 3.102494, 8.575833], [11.790463, 2.604867, 12.907882], [7.805148, 3.936659, 9.472277], [9.694181, 1.435407, 10.444268], [8.796899, 3.605241, 12.916545], [8.70243, 1.766826, 7.0], [10.700006, 1.099286, 7.008663], [0.997476, 0.60166, 11.340712], [4.10083, 1.434581, 8.575833], [5.589951, 0.936954, 12.907882], [1.604637, 2.268746, 9.472277], [8.33116, 13.110799, 10.444268], [2.596387, 1.937328, 12.916545], [2.501918, 0.098913, 7.0], [9.336984, 12.774678, 7.008663], [10.826105, 12.277051, 11.340712], [13.929459, 13.109973, 8.575833], [15.41858, 12.612346, 12.907882], [6.595776, 0.600833, 9.472277], [13.322299, 11.442886, 10.444268], [7.587526, 0.269415, 12.916545], [12.330547, 11.774305, 7.0], [14.328123, 11.106765, 7.008663], [4.625594, 10.609138, 11.340712], [7.728947, 11.442059, 8.575833], [9.218069, 10.944432, 12.907882], [5.232754, 12.276224, 9.472277], [7.121787, 9.774973, 10.444268], [6.224505, 11.944806, 12.916545], [6.130036, 10.106391, 7.0], [8.127612, 9.438852, 7.008663], [11.109411, 5.141035, 19.430029], [12.835225, 5.664302, 17.874287], [11.109411, 5.141035, 16.318545], [8.939072, 2.786335, 19.430029], [10.664886, 3.309601, 17.874287], [8.939072, 2.786335, 16.318545], [6.768732, 0.431634, 19.430029], [8.494547, 0.9549, 17.874287], [6.768732, 0.431634, 16.318545], [12.442986, 10.635337, 19.430029], [14.168801, 11.158604, 17.874287], [12.442986, 10.635337, 16.318545], [10.272647, 8.280637, 19.430029], [11.998461, 8.803903, 17.874287], [10.272647, 8.280637, 16.318545], [8.102307, 5.925936, 19.430029], [9.828122, 6.449202, 17.874287], [8.102307, 5.925936, 16.318545], [5.931968, 3.571235, 19.430029], [7.657782, 4.094501, 17.874287], [5.931968, 3.571235, 16.318545], [3.761629, 1.216534, 19.430029], [5.487443, 1.739801, 17.874287], [3.761629, 1.216534, 16.318545], [9.435883, 11.420238, 19.430029], [11.161697, 11.943504, 17.874287], [9.435883, 11.420238, 16.318545], [7.265543, 9.065537, 19.430029], [8.991358, 9.588803, 17.874287], [7.265543, 9.065537, 16.318545], [5.095204, 6.710836, 19.430029], [6.821018, 7.234103, 17.874287], [5.095204, 6.710836, 16.318545], [2.924864, 4.356135, 19.430029], [4.650679, 4.879402, 17.874287], [2.924864, 4.356135, 16.318545], [11.946175, 2.001434, 19.430029], [2.480339, 2.524701, 17.874287], [11.946175, 2.001434, 16.318545], [14.613326, 12.990038, 19.430029], [0.31, 0.17, 17.874287], [14.613326, 12.990038, 16.318545], [6.428779, 12.205138, 19.430029], [8.154594, 12.728405, 17.874287], [6.428779, 12.205138, 16.318545], [4.25844, 9.850437, 19.430029], [5.984254, 10.373704, 17.874287], [4.25844, 9.850437, 16.318545], [13.27975, 7.495736, 19.430029], [3.813915, 8.019003, 17.874287], [13.27975, 7.495736, 16.318545]]}, "relaxed": {"symbols": ["Zr", "Zr", "S", "S", "S", "S", "S", "S", "Zr", "Zr", "S", "S", "S", "S", "S", "S", "Zr", "Zr", "S", "S", "S", "S", "S", "S", "Zr", "Zr", "S", "S", "S", "S", "S", "S", "Zr", "Zr", "S", "S", "S", "S", "S", "S", "Zr", "Zr", "S", "S", "S", "S", "S", "S", "Zr", "Zr", "S", "S", "S", "S", "S", "S", "Zr", "Zr", "S", "S", "S", "S", "S", "S", "S", "Mo", "S", "S", "Mo", "S", "S", "Mo", "S", "S", "Mo", "S", "S", "Mo", "S", "S", "Mo", "S", "S", "Mo", "S", "S", "Mo", "S", "S", "Mo", "S", "S", "Mo", "S", "S", "Mo", "S", "S", "Mo", "S", "S", "Mo", "S", "S", "Mo", "S", "S", "Mo", "S", "S", "Mo", "S", "S", "Mo", "S"], "cell": [[11.19165, 0.0, 0.0], [4.83749, 13.343305, 0.0], [0.0, 0.0, 26.389978]], "positions": [[9.617466, 8.936342, 11.336097], [12.718292, 9.774806, 8.59982], [14.232286, 9.292319, 12.933487], [10.223939, 10.608827, 9.452125], [12.113371, 8.108354, 10.486269], [11.174901, 10.260197, 12.9489], [11.146079, 8.454409, 7.000426], [13.090276, 7.7564, 7.00818], [3.414858, 7.27371, 11.34221], [6.517963, 8.107003, 8.598631], [8.037334, 7.624417, 12.935439], [4.021283, 8.938556, 9.451922], [5.911107, 6.442365, 10.484864], [4.986264, 8.598815, 12.946937], [4.945286, 6.785978, 7.0], [6.889579, 6.088099, 7.008145], [8.405771, 5.60915, 11.332073], [11.509247, 6.439328, 8.599331], [13.028659, 5.947955, 12.938261], [9.013454, 7.27417, 9.448356], [10.904152, 4.774093, 10.482658], [9.977876, 6.917097, 12.940152], [9.936758, 5.118486, 7.000009], [11.880967, 4.420684, 7.007794], [2.210106, 3.938685, 11.336556], [5.308864, 4.771614, 8.600064], [6.830701, 4.294935, 12.925779], [2.812623, 5.607458, 9.453355], [4.703315, 3.104782, 10.485844], [3.786752, 5.26349, 12.936302], [3.736131, 3.450951, 7.000596], [5.680431, 2.752891, 7.008271], [7.197482, 2.272471, 11.336982], [10.300301, 3.103596, 8.598984], [11.805866, 2.630474, 12.907162], [7.803408, 3.93695, 9.449735], [9.693313, 1.437172, 10.483215], [8.777975, 3.602102, 12.920835], [8.727119, 1.782649, 7.000355], [10.67144, 1.084664, 7.008145], [0.997556, 0.603167, 11.330953], [4.099829, 1.435636, 8.598768], [5.623042, 0.950426, 12.940318], [1.605789, 2.270641, 9.449359], [8.331854, 13.114495, 10.484157], [2.55543, 1.925948, 12.951165], [2.526892, 0.114559, 7.000458], [9.308569, 12.759721, 7.008278], [10.826037, 12.275942, 11.3385], [13.927896, 13.110932, 8.599056], [15.456226, 12.624736, 12.927861], [6.593472, 0.602084, 9.453505], [13.320921, 11.444058, 10.485148], [7.569858, 0.257777, 12.928875], [12.355213, 11.790005, 7.000532], [14.299463, 11.091864, 7.008514], [4.622237, 10.606647, 11.332995], [7.7273, 11.442846, 8.599816], [9.229727, 10.95616, 12.904688], [5.230187, 12.276722, 9.448577], [7.121452, 9.773931, 10.482362], [6.208299, 11.922014, 12.903355], [6.154838, 10.122412, 7.000286], [8.099093, 9.424444, 7.008102], [11.106569, 5.140353, 19.367997], [12.839499, 5.671049, 17.813826], [11.106437, 5.133175, 16.258924], [8.937338, 2.787282, 19.37838], [10.672043, 3.315852, 17.822054], [8.936552, 2.769648, 16.278018], [6.766399, 0.426804, 19.389978], [8.500268, 0.960209, 17.837344], [6.764025, 0.426578, 16.289832], [12.44286, 10.622946, 19.378569], [14.176924, 11.165607, 17.830335], [12.447012, 10.638225, 16.274968], [10.272649, 8.27287, 19.366952], [12.006686, 8.811848, 17.815835], [10.270092, 8.283152, 16.263289], [8.101572, 5.922508, 19.363441], [9.835781, 6.455376, 17.811148], [8.101338, 5.917009, 16.258355], [5.929707, 3.572878, 19.374095], [7.663718, 4.099133, 17.8188], [5.925209, 3.556213, 16.27316], [3.757409, 1.213278, 19.384673], [5.492406, 1.745415, 17.835447], [3.764069, 1.208465, 16.280756], [9.435487, 11.410832, 19.384248], [11.171648, 11.948994, 17.83515], [9.437992, 11.422708, 16.284014], [7.264279, 9.055314, 19.373025], [8.997612, 9.596533, 17.822851], [7.261942, 9.069727, 16.266605], [5.094875, 6.707003, 19.364973], [6.828541, 7.240822, 17.811241], [5.093023, 6.704149, 16.260068], [2.920781, 4.35637, 19.36942], [4.655555, 4.885585, 17.815924], [2.917185, 4.344211, 16.266594], [0.751832, 1.999809, 19.37939], [2.487524, 2.528452, 17.826932], [0.752851, 1.985976, 16.280465], [14.610266, 12.982607, 19.386504], [0.314698, 0.175545, 17.836494], [14.607143, 12.988157, 16.285764], [6.427664, 12.199711, 19.38478], [8.163839, 12.736501, 17.835216], [6.428866, 12.207137, 16.287244], [4.257267, 9.841497, 19.376129], [5.993225, 10.381602, 17.82811], [4.260667, 9.854908, 16.272747], [13.278046, 7.490764, 19.36551], [3.82239, 8.026166, 17.814812], [13.278355, 7.493218, 16.261637]]}}, "notes_on_the_results": {"warnings": ["One barrier is too near zero for this method to settle the type of alignment."]}, "run_times": ["r²SCAN+rVV10 relaxation of a free sheet in VASP, on 9×6 k-points (8 atoms): 1,529 s on 16 vCPUs (AMD EPYC).", "r²SCAN and HSE06 bands of a free sheet in VASP, on 14×10 k-points (8 atoms): 818 s on 60 vCPUs (Intel Xeon).", "r²SCAN bands of a free sheet with spin–orbit coupling in VASP, on 14×10 k-points (8 atoms): 204 s on 60 vCPUs (Intel Xeon).", "r²SCAN+rVV10 relaxation of a free sheet in VASP, on 10×10 k-points (3 atoms): 214 s on 16 vCPUs (AMD EPYC).", "r²SCAN and HSE06 bands of a free sheet in VASP, on 18×18 k-points (3 atoms): 207 s on 16 vCPUs (AMD EPYC).", "r²SCAN bands of a free sheet with spin–orbit coupling in VASP, on 36×36 k-points (3 atoms): 238 s on 16 vCPUs (AMD EPYC).", "r²SCAN+rVV10 search for the stack's spacing in VASP, on 2×2 k-points (115 atoms): 3,173 s on 60 vCPUs (AMD EPYC).", "r²SCAN+rVV10 relaxation of the stack in VASP, on 2×2 k-points (115 atoms): 5,520 s on 60 vCPUs (AMD EPYC).", "r²SCAN+rVV10 energy and dipole of the stack in VASP, on 2×2 k-points (115 atoms): 990 s on 60 vCPUs (AMD EPYC).", "r²SCAN+rVV10 energy and dipole of the stack's lower sheet in VASP, on 2×2 k-points (64 atoms): 1,054 s on 60 vCPUs (AMD EPYC).", "r²SCAN+rVV10 energy and dipole of the stack's upper sheet in VASP, on 2×2 k-points (51 atoms): 817 s on 60 vCPUs (AMD EPYC)."]}